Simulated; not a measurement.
{"formula": "Y2HfZrP4", "space_group": "P2/m", "property": "relaxed structure and formation energy", "method": {"name": "r²SCAN", "program": "dft", "known_error": "On compounds other than oxides and halides in our tests, it missed measured formation enthalpies by 0.06 eV per atom and volumes by 1.6% on average. Its competing phases and elements may have used any of our builds. Put on one zero, their energies agreed within 0.13 meV per atom in nine of ten, but about one magnetic run in fifty ended in another state."}, "notes": ["A learned potential took the relaxation's first steps, and DFT finished it. No distortion of lower symmetry was looked for, except any that an order of spins or orbitals brings, so the crystal may be unstable against one.", "The values with spin–orbit coupling rest on a further run, with no atom moved. All the others leave it out.", "The hull is built from a list of measured and predicted phases of these elements, in the same method. Most of those were relaxed by a learned potential and then loosely by DFT, which in a few left the potential's cell as it was.", "In our tests the cohesive energies of 22 transition metals missed by 0.4 eV per atom on average, and a compound carries its elements' errors in proportion.", "The states at the Fermi level are averaged over about 0.1 eV.", "A label such as Y1 counts that element's sites, in the structure's order.", "Our list of phases has no other structure of this formula, so none was compared."], "structure": {"cell": {"a": 6.652, "b": 3.84, "c": 6.716, "beta": 109.28}, "sites": [["Y", "1a", 0, 0, 0], ["Y", "1e", 0.5, 0.5, 0], ["Hf", "1f", 0, 0.5, 0.5], ["Zr", "1g", 0.5, 0, 0.5], ["P", "2m", 0.2418, 0, 0.732], ["P", "2n", 0.2534, 0.5, 0.2665]], "relaxed_in": "r²SCAN", "before_relaxation": {"source": "a calculated one from the Alexandria database", "space_group": "P2/m", "cell": {"a": 6.655, "b": 3.839, "c": 6.729, "beta": 109.29}, "sites": [["Y", "1a", 0, 0, 0], ["Y", "1e", 0.5, 0.5, 0], ["Hf", "1f", 0, 0.5, 0.5], ["Zr", "1g", 0.5, 0, 0.5], ["P", "2m", 0.2418, 0, 0.7323], ["P", "2n", 0.253, 0.5, 0.2659]]}}, "values": {"formation_energy_eV_per_atom": -1.669, "energy_above_hull_meV_per_atom": 18, "cohesive_energy_eV_per_atom": 5.9, "band_gap_eV": 0.0, "states_at_fermi_level_per_eV_per_atom": 0.38, "unenhanced_sommerfeld_coefficient_mJ_per_K2_per_mol_of_atoms": 0.89, "density_g_per_cm3": 5.86, "volume_Å3_per_atom": 20.24, "magnetic_order": "none", "formation_energy_with_spin_orbit_eV_per_atom": -1.668, "band_gap_with_spin_orbit_eV": 0.0, "states_at_fermi_level_with_spin_orbit_per_eV_per_atom": 0.38, "dimensions_of_bonding": 3, "is_polar": false, "nearest_neighbours_Å": {"Hf–P": 2.65, "Zr–P": 2.67, "Y–P": 2.78}, "neighbours": {"Y1": "6 P at 2.78 Å [YP₆ octahedron, angles 87 to 93°]", "Y2": "6 P at 2.80 Å [YP₆ octahedron, angles 87 to 93°]", "Hf": "6 P at 2.65 Å [HfP₆ octahedron]", "Zr": "6 P at 2.67 Å [ZrP₆ octahedron]", "P1": "2 Hf at 2.65 Å, 1 Zr at 2.67 Å and 3 Y (1 at 2.78 and 2 at 2.80 Å)", "P2": "1 Hf at 2.65 Å, 2 Zr at 2.67 Å and 3 Y (2 at 2.78 and 1 at 2.80 Å)"}, "shortest_distances_of_other_pairs_Å": {"Y–Y": 3.84, "Hf–Hf": 3.84, "Zr–Zr": 3.84, "Hf–Zr": 3.84, "Y–Hf": 3.87, "Y–Zr": 3.87}, "lowest_mixture_of_other_formulas": [{"formula": "YP", "space_group": "Fm-3m", "share_of_atoms": 0.5, "formation_energy_eV_per_atom": -1.872, "structure_is_from": "the Materials Project"}, {"formula": "HfZrP2", "space_group": "P6_3mc", "share_of_atoms": 0.5, "formation_energy_eV_per_atom": -1.501, "structure_is_from": "OQMD"}], "energy_above_that_mixture_meV_per_atom": 18}, "notes_on_the_results": {"notes": ["Through its 6 P, Y1 shares edges with 6 Y, 4 Hf and 2 Zr, and corners with 6 Zr. Through its 6 P, Y2 shares edges with 6 Y, 2 Hf and 4 Zr, and corners with 6 Hf. Through its 6 P, Hf shares edges with 6 Y, 2 Hf and 4 Zr, and corners with 6 Y. Through its 6 P, Zr shares edges with 6 Y, 4 Hf and 2 Zr, and corners with 6 Y.", "The formation energy is relative to hcp Y (ferromagnetic in r²SCAN, unlike the real metal; the moments lower that metal by about 40 meV per Y atom), hcp Hf, ω-Zr (lower in r²SCAN than its usual form) and black P (measured enthalpies usually start from red P or else from white P, which lies higher).", "No lower state came from starting with parallel or opposed spins."]}, "run_times": {"relaxation_and_ground_state": ["The learned potential PET-MAD, first guess at the structure, which DFT may not use (8 atoms): 18 s on 4 vCPUs (AMD EPYC).", "r²SCAN single point, 9 runs (8 atoms): from 9 s (54 k-points, spin-polarised) to 22 s (224 k-points, spin-polarised, light settings) on 4 vCPUs (AMD EPYC), summing to 2.3 min.", "r²SCAN single point, 5 runs: from 10 s (8 atoms, 560 k-points) to 17 s (16 atoms, 120 k-points, spin-polarised, light settings) on 16 vCPUs (AMD EPYC), summing to 69 s.", "r²SCAN relaxation, 2 runs (8 atoms, 4 steps): 10 s (240 k-points) and 15 s (560 k-points) on 16 vCPUs (AMD EPYC).", "r²SCAN single point with band energies (8 atoms, 250 k-points, bands at 384 k-points): 10 s on 16 vCPUs (AMD EPYC).", "r²SCAN single point with density of states (8 atoms, 128 k-points, 1,024-point k-mesh for the density of states): 9 s on 16 vCPUs (AMD EPYC).", "r²SCAN+SOC single point with density of states (8 atoms, 128 k-points, 1,024-point k-mesh for the density of states): 24 s on 16 vCPUs (AMD EPYC).", "Together these used 47 vCPU-minutes."]}}